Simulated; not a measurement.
{"property": "cleavage", "host": "NiSi", "host_structure": "MnP-type", "plane": "(1 0 1)", "series": ["The cleavage of MnP-type NiSi", "The cleavage of MnP-type crystals on (1 0 1)"], "definition": "The work of separation is the energy to part the crystal at a cut, per unit area, and so is the sum of the two new faces' energies. The rigid one moves the two sides apart with no atom relaxed, and the traction is its slope with the opening. The cut is the one with the lowest relaxed work that was found in the plane's own cell, and the lowest work also counts any wider cell that was searched. Griffith's toughness is the stress intensity at which a sharp mode-I crack on this plane releases the lowest work, by anisotropic elasticity in plane strain. It is given as a range over the directions of the crack's front. It leaves out lattice trapping and plastic flow, so a ductile metal's real toughness is far higher. The z axis is the plane's normal, so a slab's upper face is (1 0 1).", "method": "r²SCAN in VASP 6.6.1 (a patched build), on 40 atoms that are 18.8 Å thick, in a cell of 3.35 × 7.55 Å, with about 12.5 Å of vacuum once they're apart. The learned potential PET-MAD ranked 21 cuts of the plane's own cell, and searched the lowest for other forms, in 134 relaxations from shakes and bursts of heat. No wider cell was searched. r²SCAN then relaxed the starts that are listed, and every value and structure here is DFT's. No atom was added or removed, and a reconstruction of a longer period would be missed. Proposed forms in which a layer peels off were left out, since in a metastable crystal they begin another phase. So were clean faces on which the search's heat or hard shakes had put an atom on another element's site, or sunk one metal below another, which takes diffusion. The slab's middle, with 10 of its atoms, was held as in the crystal. The rest was relaxed on 20 k-points, and the energy is on 64 k-points, with Methfessel–Paxton smearing of 0.2 eV and, where its faces differ, a dipole correction. A relaxation had that only if the slab has a gap and its two vacuum levels differ by over 1 eV. The closed cell has the same points in the plane, and its cut was opened by lengthening its third vector, with fewer points along that as it opens, which can move the curve's tail by up to 3% of the work. All values are from plane waves to 600 eV and the PAW datasets Ni_sv_GW and Si. Stresses were corrected for the basis's Pulay stress. Moments, parallel on each face, were tried on any d elements among the atoms that lose bonds. A magnetic state is given if it's over 4 meV lower, so where moments are just setting in, a traction can be too high by a few per cent of the peak. PBEsol, RPBE and r²SCAN+rVV10 repeated the key energies, and the traction at r²SCAN's peak, as single points on its structures, strained to their own lattices, but for r²SCAN+rVV10, which is on r²SCAN's. The other functionals had the starting moments of r²SCAN's magnetic states, and tried no others. Bader's charges are from critic2. Neighbours are listed out to 2.76 Å, or to 1.22 times the nearest one's distance if that is more, and gaps are those on the k-mesh. There is no spin–orbit coupling, zero-point motion or temperature.", "known_errors": "The main method missed its check against published measurements, most of them taken from abstracts or at second hand: Griffith's toughness was off by 64% (1.3 MPa√m) at the median of 12 measured planes of metallic crystals, and too low in 9, as plastic flow adds to the real one, and the order was right in 60% of the pairs whose measurements differ by over 30%. The plane of lowest toughness was one that is seen to cleave most readily in 36 of 47 crystals. In a sample of planes, a finer k-mesh or a thicker slab moved the work by under 1%, but by 3% where a face reconstructs deeply. Single points in a second code, our DFT code, on the same structures gave most works within 2%, and all within about 4%. With dispersion a slab still attracts its images: twice the vacuum raised such functionals' works by up to 0.013 J/m², which is 3% of a layered crystal's. A harder search of the wider cells was then added wherever a wider form competes, except in metallic elements, but such a plane may have a still lower one. The traction is that of the cut of the lowest rigid work, and on the learned potential another cut's peak is over 10% lower in 4% of planes.", "rigid_work_of_separation_J_per_m2": {"r2SCAN": 4.15, "PBEsol": 4.37, "RPBE": 3.39, "r2SCAN+rVV10": 4.7}, "relaxed_work_of_separation_J_per_m2": {"r2SCAN": 3.76, "PBEsol": 4.04, "RPBE": 3.0, "r2SCAN+rVV10": 4.3}, "agreement_on_the_lowest_work": "The methods span 1.3 J/m², or 34% of their mean size.", "peak_traction_GPa": {"r2SCAN": 32.1, "PBEsol": 32.7, "RPBE": 27.6, "r2SCAN+rVV10": 33.3}, "agreement_on_the_traction": "The methods span 5.7 GPa, or 18% of their mean size.", "opening_at_the_peak_r2SCAN_ang": 0.6, "Griffith_toughness_r2SCAN_MPa_sqrt_m": [0.99, 1.04], "stiffness_along_the_normal_r2SCAN_GPa": 331, "cut": {"bonds_broken_in_the_cell": "4 Ni–Si of 2.30 Å, 2 Ni–Si of 2.36 Å, 2 Ni–Ni of 2.64 Å, 4 Si–Si of 2.65 Å", "outermost_atoms": "1 Si on both faces", "gap_between_its_atomic_planes_ang": 0.71, "bonds_broken_per_nm2": 47.5, "rigid_work_per_broken_bond_r2SCAN_eV": 0.55}, "perfect_crystal_r2SCAN": {"space_group": "Pnma (62)", "conventional_cell_to_which_the_indices_refer": {"a_ang": 5.11, "b_ang": 3.347, "c_ang": 5.561}, "atoms": [{"element": "Si", "neighbours_ang": "1 Ni at 2.264, 2 Ni at 2.304, 1 Ni at 2.363, 2 Ni at 2.389, 2 Si at 2.646", "bader_charge_e": 0.55}, {"element": "Ni", "neighbours_ang": "1 Si at 2.264, 2 Si at 2.304, 1 Si at 2.363, 2 Si at 2.389, 2 Ni at 2.644, 2 Ni at 2.686", "bader_charge_e": -0.55}]}, "rigid_opening_r2SCAN": {"columns": ["opening_ang", "energy_J_per_m2", "traction_GPa"], "rows": ["0 | 0.0 | 0.08", "0.15 | 0.137 | 17.0", "0.3 | 0.469 | 26.3", "0.45 | 0.902 | 31.1", "0.6 | 1.378 | 32.1", "0.8 | 2.004 | 30.1", "1.05 | 2.69 | 24.6", "1.4 | 3.349 | 14.0", "1.9 | 3.789 | 4.96", "2.6 | 3.996 | 1.91", "3.6 | 4.103 | 0.72", "apart | 4.154 | –"]}, "starts_on_the_coarser_mesh_r2SCAN": [{"start": "the rigid cut", "work_J_per_m2": 4.01}, {"start": "the rigid cut", "cut": {"bonds_broken_in_the_cell": "2 Ni–Si of 2.26 Å, 4 Ni–Si of 2.39 Å, 2 Ni–Ni of 2.64 Å, 4 Ni–Ni of 2.69 Å", "outermost_atoms": "1 Ni on both faces", "gap_between_its_atomic_planes_ang": 1.36}, "work_J_per_m2": 4.04}, {"start": "the potential's lowest", "work_J_per_m2": 3.76, "ended": "as the one given"}, {"start": "a shake of the best", "work_J_per_m2": 3.76}], "relaxed_slab_r2SCAN": {"work_function_eV": 5.11, "outermost_atoms_of_either_face": [{"element": "Si", "depth_ang": 0.0, "moved_outwards_ang": -0.24, "moved_sideways_ang": 1.78, "neighbours_ang": "1 Ni at 2.259, 2 Ni at 2.399, 1 Si at 2.456, 2 Ni at 2.668", "bader_charge_e": 0.31}, {"element": "Si", "depth_ang": 0.34, "moved_outwards_ang": 0.05, "moved_sideways_ang": 0.02, "neighbours_ang": "2 Ni at 2.268, 1 Ni at 2.299, 2 Ni at 2.410", "bader_charge_e": 0.42}, {"element": "Ni", "depth_ang": 0.56, "moved_outwards_ang": -0.02, "moved_sideways_ang": 0.08, "neighbours_ang": "1 Si at 2.194, 3 Si at 2.265, 1 Ni at 2.554, 2 Ni at 2.714", "bader_charge_e": -0.54}, {"element": "Ni", "depth_ang": 0.68, "moved_outwards_ang": -0.08, "moved_sideways_ang": 0.04, "neighbours_ang": "1 Si at 2.299, 2 Si at 2.357, 2 Si at 2.399, 1 Ni at 2.538, 2 Ni at 2.666", "bader_charge_e": -0.33}, {"element": "Ni", "depth_ang": 1.95, "moved_outwards_ang": 0.01, "moved_sideways_ang": 0.01, "neighbours_ang": "1 Si at 2.232, 2 Si at 2.295, 1 Si at 2.339, 2 Si at 2.410, 1 Ni at 2.554, 3 Ni at 2.665", "bader_charge_e": -0.6}], "structure": {"cell_ang": [[3.347, 0.0, 0.0], [0.0, 7.552, 0.0], [0.0, 0.0, 30.6]], "atoms_ang": ["Si 0.836 -5.457 6.490", "Si -0.837 -1.756 6.825", "Ni -2.511 -3.270 7.054", "Ni -0.837 0.517 7.170", "Ni -2.511 -1.125 8.440", "Ni -0.837 2.691 8.480", "Si -2.511 1.088 8.729", "Si -2.511 4.232 9.248", "Si -0.837 -1.421 9.983", "Si -0.837 1.688 10.631", "Ni -2.511 0.092 10.807", "Ni -0.837 3.935 10.832", "Ni -2.511 2.338 12.217", "Ni -0.837 6.163 12.265", "Si -2.511 4.588 12.409", "Si -2.511 7.682 13.060", "Si -0.837 2.051 13.774", "Si -0.837 5.142 14.404", "Ni -2.511 3.565 14.558", "Ni -0.837 7.395 14.617", "Ni -2.511 5.795 15.979", "Ni -0.837 9.625 16.038", "Si -2.511 8.049 16.192", "Si -2.511 11.139 16.822", "Si -0.837 5.508 17.537", "Si -0.837 8.603 18.187", "Ni -2.511 7.027 18.332", "Ni -0.837 10.852 18.379", "Ni -2.511 9.255 19.765", "Ni -0.837 13.098 19.789", "Si -2.511 11.503 19.965", "Si -2.511 14.611 20.614", "Si -0.837 8.959 21.349", "Si -0.837 12.102 21.867", "Ni -2.511 10.499 22.116", "Ni -0.837 14.315 22.156", "Ni -2.511 12.673 23.426", "Ni -0.837 16.460 23.543", "Si -2.511 14.946 23.772", "Si -4.184 18.647 24.107"]}}, "run_times": ["r²SCAN relaxation of the crystal, in VASP (8 atoms): 1,353 s on 32 vCPUs (AMD EPYC).", "a search of cuts and their faces on the learned potential PET-MAD (40 atoms): 407 s on 16 vCPUs (AMD EPYC).", "r²SCAN relaxation of a slab, in VASP, 3 runs (40 atoms): 6,832 to 9,690 s each on 32 vCPUs (AMD EPYC).", "r²SCAN trial of moments, in VASP (40 atoms): 2,818 s on 32 vCPUs (AMD EPYC).", "r²SCAN relaxation of a slab, from a shake, in VASP (40 atoms): 5,905 s on 32 vCPUs (AMD EPYC).", "r²SCAN single point of a slab, in VASP, 4 runs (40 atoms): 604 to 5,167 s each on 32 vCPUs (AMD EPYC).", "r²SCAN single point of the closed cell, in VASP (40 atoms): 2,012 s on 32 vCPUs (Intel Xeon).", "r²SCAN single point of a partly opened cut, in VASP, 10 runs (40 atoms): 1,335 to 3,380 s each on 32 vCPUs (AMD EPYC).", "PBEsol relaxation of the crystal, in VASP (8 atoms): 310 s on 32 vCPUs (AMD EPYC).", "PBEsol single point of the closed cell, in VASP (40 atoms): 1,255 s on 32 vCPUs (AMD EPYC).", "PBEsol single point of a slab, in VASP, 2 runs (40 atoms): 1,478 to 1,492 s each on 32 vCPUs (AMD EPYC, Intel Xeon).", "PBEsol single point of a partly opened cut, in VASP (40 atoms): 1,125 s on 32 vCPUs (AMD EPYC).", "RPBE relaxation of the crystal, in VASP (8 atoms): 502 s on 32 vCPUs (AMD EPYC).", "RPBE single point of the closed cell, in VASP (40 atoms): 1,082 s on 32 vCPUs (Intel Xeon).", "RPBE single point of a slab, in VASP, 2 runs (40 atoms): 1,272 to 1,365 s each on 32 vCPUs (AMD EPYC).", "RPBE single point of a partly opened cut, in VASP (40 atoms): 1,275 s on 32 vCPUs (Intel Xeon).", "r²SCAN+rVV10 single point of the closed cell, in VASP (40 atoms): 2,275 s on 32 vCPUs (AMD EPYC).", "r²SCAN+rVV10 single point of a slab, in VASP, 2 runs (40 atoms): 2,196 to 2,632 s each on 32 vCPUs (AMD EPYC).", "r²SCAN+rVV10 single point of a partly opened cut, in VASP (40 atoms): 1,791 s on 32 vCPUs (AMD EPYC).", "r²SCAN phonons and stiffness of the unstrained crystal, in VASP (32 atoms): 7,366 s on 32 vCPUs (AMD EPYC)."]}